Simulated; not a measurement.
{"formula": "Hf3Ti2Ga3", "space_group": "P6_3/mcm", "property": "a calculation that gave no result", "of": {"calculation": "magnetocrystalline anisotropy", "settings": {"functional": "r2SCAN", "self-consistent": false}}, "method": {"name": "magnetocrystalline anisotropy, for the crystal as relaxed in r²SCAN", "program": "dft"}, "notes": ["The remaining notes are on the crystal's structure and ground state.", "r²SCAN can give a metal moments that are too large, or that the real one lacks, and can choose the wrong order."], "caution": "The crystal's structure or ground state is in some doubt; see the notes after the results.", "structure": {"cell": {"a": 7.838, "c": 5.448}, "sites": [["Hf", "6g", 0.2425, 0, 0.25], ["Ti", "4d", "1/3", "2/3", 0], ["Ga", "6g", 0.6005, 0, 0.25]], "relaxed_in": "r²SCAN", "starting_structure": "a calculated one from the Materials Project"}, "ground_state": {"method": "r²SCAN", "program": "dft", "energy_above_hull_meV_per_atom": 0, "magnetic_order": "ferromagnetic", "kind_of_order_is_decided_in_this_method": false}, "notes_on_the_results": {"notes": ["The anisotropy is not settled, since the spins' response to spin–orbit coupling could not be solved.", "The remaining notes are on the crystal's structure and ground state.", "The magnetic order is undecided, since the lowest states are too close to rank with confidence."]}, "run_times": {"this_calculation": ["r²SCAN single point with force-theorem magnetic anisotropy, stopped by an error (16 atoms, 175 k-points, spin-polarised): 71 s on 16 vCPUs (Intel Xeon)."]}}